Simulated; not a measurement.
{"series": "Rh(acac)3* → Rh(acac)2* + acac* (acac is acetylacetonate, C5H7O2), on the clean faces of conductors", "what_changes": "the face", "about": "These values are gathered from the members' own records, and the series may have further members that aren't given here. A pair of members is compared in the methods that have both. The methods disagree on it if two put it in opposite orders, each by more than any stated margin, and it's otherwise too close to tell if one is within that margin. Signs are counted likewise. A percentage is null where the mean size is within the margin. Agreement between methods doesn't show that they're right.", "quantities": [{"quantity": "the reaction's energy, in eV", "methods_and_checks": ["Plane-wave PAW DFT. rev-vdW-DF2 made the structures and vibrations, from starts that learned potentials proposed, and r²SCAN+rVV10, optB88-vdW and RPBE are single points on those structures. optB88-vdW is close kin to rev-vdW-DF2, so their agreement shows little, and RPBE has no dispersion, so it binds large fragments too weakly. A star marks what is adsorbed. Each fragment is alone in its cell on a clean face, where a film that grows is crowded and rough. Energies are electronic, with no zero-point energy unless they say so. Against 9 binding energies of H, O and small molecules on Ru, Rh and Ir, derived from measurements, the mean absolute error was 0.33 eV (29% of the mean size) in rev-vdW-DF2, 0.49 (43%) in r²SCAN+rVV10, 0.33 (29%) in optB88-vdW and 0.29 (25%) in RPBE. In rev-vdW-DF2, all of them were too strong. RPBE's error is mostly that of NH₃ and two alkanes, which it binds too weakly or not at all. In rev-vdW-DF2, 7 differences between them of over 0.2 eV (0.61 on average) were 25% off, and 100% had the right sign. So rev-vdW-DF2 missed our pass mark (0.2 eV and 25%, with differences under 50% off and 85% right in sign). Trends between faces are barely tested. No measured case had a halogen, a precursor or a large ligand, or was on Mo or a compound. In all 26 whole reactions that were checked against tabulated enthalpies (of metal halides, carbonyls and RuO₄), all four methods put the way from the gaseous precursor to the film too far uphill, by a mean 1.6 to 1.9 eV a molecule (47% to 57% of the mean size). Their spread doesn't show this error, and how it's shared among the steps is unknown."], "members": [{"member": "MnP-type RhSi(011)", "note": "Rh(acac)3* is taken as it lands from the gas, with no full bond from its Rh to the slab. A form with one may be much lower, and may be the one in which it lands on another face.", "rev-vdW-DF2": -3.26, "r²SCAN+rVV10": -3.37, "optB88-vdW": -3.25, "RPBE": -2.66}, {"member": "Rh(100)", "note": "Rh(acac)3* is taken as it lands from the gas, with no full bond from its Rh to the slab. A form with one may be much lower, and may be the one in which it lands on another face.", "rev-vdW-DF2": -1.78, "r²SCAN+rVV10": -2.08, "optB88-vdW": -1.6, "RPBE": -0.65}, {"member": "Rh(111)", "note": "Rh(acac)3* is taken as it lands from the gas, with no full bond from its Rh to the slab. A form with one may be much lower, and may be the one in which it lands on another face.", "rev-vdW-DF2": -1.3, "r²SCAN+rVV10": -1.54, "RPBE": -0.33}, {"member": "Rh(211)", "note": "Rh(acac)3* is taken as it lands from the gas, with no full bond from its Rh to the slab. A form with one may be much lower, and may be the one in which it lands on another face.", "rev-vdW-DF2": -2.4, "r²SCAN+rVV10": -2.65, "optB88-vdW": -2.17, "RPBE": -1.37}, {"member": "RhAl(110)", "note": "Rh(acac)3* is taken as it lands from the gas, with no full bond from its Rh to the slab. A form with one may be much lower, and may be the one in which it lands on another face.", "rev-vdW-DF2": -2.33, "r²SCAN+rVV10": -2.16, "optB88-vdW": -2.41, "RPBE": -1.94}]}, {"quantity": "the barrier, as the rise from the reactants to the highest of them, the top and the products, in eV", "methods_and_checks": ["Plane-wave PAW DFT. rev-vdW-DF2 made the structures and vibrations, from starts that learned potentials proposed, and r²SCAN+rVV10, optB88-vdW and RPBE are single points on those structures. optB88-vdW is close kin to rev-vdW-DF2, so their agreement shows little, and RPBE has no dispersion, so it binds large fragments too weakly. A star marks what is adsorbed. Each fragment is alone in its cell on a clean face, where a film that grows is crowded and rough. Energies are electronic, with no zero-point energy unless they say so. Against 15 barriers of small molecules on Ru, Rh, Ir and NiAl, derived from measurements (three are those of functionals that match molecular beams, one of them RPBE), the mean absolute error was 0.41 eV (46% of the mean size) in rev-vdW-DF2, 0.50 (55%) in r²SCAN+rVV10, 0.35 (39%) in optB88-vdW and 0.16 (18%) in RPBE. On average rev-vdW-DF2 put the 7 from the gas 0.56 eV (77%) too low, the 5 splittings on the surface 0.29 eV (31%) too low and the 3 recombinations 0.28 eV (22%) too high. In rev-vdW-DF2, 29 differences between them of over 0.2 eV (0.87 on average) were 58% off, and 86% had the right sign. So rev-vdW-DF2 missed our pass mark (0.2 eV and 25%, with differences under 50% off and 85% right in sign). RPBE met it. Trends between faces are barely tested. No measured case had a halogen, a precursor or a large ligand, or was on Mo or a silicide. In all 26 whole reactions that were checked against tabulated enthalpies (of metal halides, carbonyls and RuO₄), all four methods put the way from the gaseous precursor to the film too far uphill, by a mean 1.6 to 1.9 eV a molecule (47% to 57% of the mean size). Their spread doesn't show this error, and how it's shared among the steps is unknown."], "members": [{"member": "MnP-type RhSi(011)", "note": "On the lowest proposed path DFT couldn't converge this step's saddle, so the barrier is only an estimate, which may be too high or too low. Rh(acac)3* is taken as it lands from the gas, with no full bond from its Rh to the slab. A form with one may be much lower, and may be the one in which it lands on another face. ", "rev-vdW-DF2": 0.61, "r²SCAN+rVV10": 0.57, "optB88-vdW": 0.42, "RPBE": 0.23}, {"member": "Rh(100)", "note": "The reactants are still whole on both sides of this saddle, so it only changes how they're bound. Rh(acac)3* is taken as it lands from the gas, with no full bond from its Rh to the slab. A form with one may be much lower, and may be the one in which it lands on another face.", "rev-vdW-DF2": 0.63, "r²SCAN+rVV10": 0.64, "optB88-vdW": 0.66, "RPBE": 0.81}, {"member": "Rh(111)", "note": "On the lowest proposed path DFT couldn't converge this step's saddle, so the barrier is only an estimate, which may be too high or too low. Rh(acac)3* is taken as it lands from the gas, with no full bond from its Rh to the slab. A form with one may be much lower, and may be the one in which it lands on another face. The top has a moment, but r²SCAN+rVV10 would make the whole slab a magnet. So that method ran without spin, and its energy includes rev-vdW-DF2's change with spin, of -0.07 eV.", "rev-vdW-DF2": 0.82, "r²SCAN+rVV10": 0.94, "optB88-vdW": 0.77, "RPBE": 0.83}, {"member": "Rh(211)", "note": "The reactants are still whole on both sides of this saddle, so it only changes how they're bound. Rh(acac)3* is taken as it lands from the gas, with no full bond from its Rh to the slab. A form with one may be much lower, and may be the one in which it lands on another face.", "rev-vdW-DF2": 1.03, "r²SCAN+rVV10": 0.88, "optB88-vdW": 1.08, "RPBE": 2.02}, {"member": "RhAl(110)", "note": "The reactants are still whole on both sides of this saddle, so it only changes how they're bound. Rh(acac)3* is taken as it lands from the gas, with no full bond from its Rh to the slab. A form with one may be much lower, and may be the one in which it lands on another face. ", "r²SCAN+rVV10": 1.18, "optB88-vdW": 0.96, "RPBE": 0.56}]}]}